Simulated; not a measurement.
{"formula": "Rb2PbO3", "space_group": "Pnma", "property": "refractive index and optical absorption", "method": {"name": "r²SCAN by independent particles, moved to HSE06's gap, without excitons, local fields, phonons or spin–orbit coupling", "program": "dft", "known_error": "In our tests on 54 crystals with direct gaps over 1.2 eV, it missed the refractive index measured below the gap by 3% on average, while Abbe numbers were about a quarter too high, and absorption near the edge was often only half the measured."}, "notes": ["If p, d or f levels of Pb form a band edge, spin–orbit coupling mixes them, which can brighten a weak or forbidden transition, though not one that parity forbids, and can shrink the spread between polarisations.", "The onsets share the error of HSE06's gap. In our tests on 150 semiconductors to which it gave 1 to 4 eV, HSE06 missed the measured gap by 0.3 eV on average, and was up to about 1 eV too narrow in ionic ones.", "The remaining notes are on the crystal's structure and ground state.", "The gap in r²SCAN is typically 20 to 30% too narrow, by our tests."], "values": {"refractive_index_at_long_wavelengths": 1.88, "electronic_permittivity": 3.54, "refractive_index_at_589_nm": 1.97, "refractive_index_at_589_nm_by_polarisation": {"along a": 2.02, "along b": 1.93, "along c": 1.96}, "birefringence_at_long_wavelengths": 0.062, "birefringence_at_589_nm": 0.087, "abbe_number": null, "onset_of_direct_absorption_at_1_per_μm_eV": 2.8, "onset_above_band_gap_eV": 0.06, "onset_of_direct_absorption_at_10_per_μm_eV": 3.41, "direct_absorption_at_589_nm_per_μm": 0, "efficiency_of_an_ideal_solar_cell_0.5_μm_thick_by_direct_absorption_percent": 6.8}, "structure": {"cell": {"a": 6.061, "b": 10.911, "c": 7.392}, "sites": [["Rb", "8d", 0.2346, 0.087, 0.1076], ["Pb", "4c", 0.2657, 0.25, 0.6571], ["O", "4c", 0.3376, 0.25, 0.3885], ["O", "8d", 0.0068, 0.1201, 0.7289]], "relaxed_in": "r²SCAN", "starting_structure": "a measured one from the Crystallography Open Database"}, "ground_state": {"method": "r²SCAN", "program": "dft", "energy_above_hull_meV_per_atom": 0, "magnetic_order": "none"}, "notes_on_the_results": {"notes": ["Every transition is moved up by 0.86 eV, which makes the least direct gap 2.74 eV, as in HSE06. That is also its band gap.", "The transition across r²SCAN's least direct gap, at Γ, is weak: its Kane energy 2|p|²/m is 0.56 eV, as a mean over polarisations (1.7 along a, 0.00 along b and 0.00 along c). The first transition at that point whose mean Kane energy is 1 eV or more lies 0.27 eV higher.", "Some polarisation reaches 1 per μm at 2.75 eV, and at 3.03 eV all of them do, a spread of 0.28 eV. By axis, it is first reached at 2.75 eV along a, 3.00 eV along b and 3.03 eV along c.", "Up to 10 eV, the mean ε₂, smoothed by 0.1 eV, has 5 peaks, of which the lowest in energy and the most prominent are 2.6 at 4.0 eV, 2.1 at 6.0 eV, 3.8 at 7.3 eV and 3.1 at 7.8 eV.", "The mean index rises by 0.0961 from 656 to 486 nm, for an Abbe number of 10.1, which doesn't count, since the crystal absorbs at or near those wavelengths.", "Sunlight (AM1.5G) offers 3.6 mA/cm² above the band gap of 2.74 eV, of which a film 500 nm thick on a mirror, with no reflection at its front, absorbs 3.0. With only the radiative loss of a perfect absorber with that gap, a film's efficiency would be 6.8%."]}, "run_times": {"this_property": ["HSE06 single point with band energies (24 atoms, 24 k-points, bands at 5 k-points): 91 s on 16 vCPUs (Intel Xeon).", "r²SCAN single point with independent-particle optics (24 atoms, 36 k-points, 18-point k-mesh for the optics, 194 bands, k·p interpolation between the k-points): 71 s on 4 vCPUs (AMD EPYC).", "r²SCAN single point with independent-particle optics (24 atoms, 36 k-points, 1 k-point for the optics, 39 empty bands): 27 s on 4 vCPUs (AMD EPYC).", "Together these used 31 vCPU-minutes."]}}